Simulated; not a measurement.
{"formula": "Fr2NaAlAs2", "space_group": "Ibam", "property": "electric field gradients and quadrupole couplings", "method": {"name": "r²SCAN+rVV10", "program": "dft", "known_error": "In our tests on 74 crystals, 83 quadrupole couplings of various elements lay typically 10% from the measured ones, and within 25% four times in five, though small ones can be far off."}, "notes": ["The gradients are for atoms at rest. Vzz is the tensor's principal value of largest size. A coupling is the size of eQVzz/h, for the isotope's tabulated quadrupole moment Q (Stone, IAEA, INDC(NDS)-0833, 2021).", "We haven't compared a gradient at Fr with measurement, so the known error doesn't cover it.", "The values leave out spin–orbit coupling.", "The remaining notes are on the crystal's structure and ground state.", "Nearly all the compounds of Fr from which the hull is built are copies of like elements' compounds, so a missing competing phase is likelier than usual.", "The gap in r²SCAN+rVV10 is typically 20 to 30% too narrow, by our tests."], "structure": {"cell": {"a": 6.877, "b": 16.785, "c": 6.582}, "sites": [["Fr", "8j", 0.226, 0.1752, 0], ["Na", "4a", 0, 0, 0.25], ["Al", "4b", 0.5, 0, 0.25], ["As", "8j", 0.1998, 0.4191, 0]], "relaxed_in": "r²SCAN+rVV10", "starting_structure": "a guess, made by putting other elements into another crystal's structure, with its cell estimated from like compounds, by learned potentials and a fit to DFT's volumes"}, "values": {"sites": {"Fr": {"Vzz_1e21_V_per_m2": -8.76, "asymmetry": 0.52}, "Na": {"Vzz_1e21_V_per_m2": 1.25, "asymmetry": 0.5, "isotope": "23Na", "quadrupole_coupling_size_MHz": 3.14, "highest_NQR_line_MHz": 1.63}, "Al": {"Vzz_1e21_V_per_m2": 0.131, "asymmetry": 0.3, "isotope": "27Al", "quadrupole_coupling_size_MHz": 0.465, "highest_NQR_line_MHz": 0.137}, "As": {"Vzz_1e21_V_per_m2": -6.68, "asymmetry": 0.26, "Vzz_axis": "at 87° to its shortest bond (to Al)", "isotope": "75As", "quadrupole_coupling_size_MHz": 50.2, "highest_NQR_line_MHz": 25.4}}}, "ground_state": {"method": "r²SCAN+rVV10", "program": "dft", "energy_above_hull_meV_per_atom": 0, "magnetic_order": "none"}, "notes_on_the_results": {"notes": ["By Löwdin's projections, As's p orbital along the axis of Vzz holds 1.62 electrons, and the two across it 1.40 each on average. These counts move charge from anions to cations, so they compare only between sites with like neighbours, and to about 0.03 electron. In our tests such counts followed large changes of a gradient, but not always those of about 10%."]}, "run_times": {"this_property": ["r²SCAN+rVV10 single point with electric field gradients (12 atoms, 120 k-points): 67 s on 4 vCPUs (Intel Xeon).", "r²SCAN+rVV10 single point (12 atoms, 120 k-points): 56 s on 4 vCPUs (Intel Xeon).", "Together these used 8.2 vCPU-minutes."]}}